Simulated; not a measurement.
{"formula": "Sr2HfNbO6", "space_group": "P4/mmm", "property": "band gap", "method": {"name": "HSE06, without phonons or spin–orbit coupling", "program": "dft", "known_error": "In our tests HSE06 left no gap in two magnets that are measured to have one of about 1 eV or more."}, "notes": ["The calculation keeps the crystal's symmetry, so it could miss a gap that needs orbitals or charges to order, or atoms to pair.", "Spin–orbit coupling, which is left out, can open a gap in a partly filled 4d or 5d shell.", "An atomic sphere holds only a third to three quarters of a 4d or 5d ion's spin.", "The remaining notes are on the crystal's structure and ground state.", "Without a U, r²SCAN can turn an insulating oxide or halide with moments into a metal.", "r²SCAN can give a metal moments that are too large, or that the real one lacks, and can choose the wrong order."], "structure": {"cell": {"a": 4.076, "c": 8.181}, "sites": [["Sr", "2g", 0, 0, 0.2525], ["Hf", "1c", 0.5, 0.5, 0], ["Nb", "1d", 0.5, 0.5, 0.5], ["O", "2e", 0, 0.5, 0.5], ["O", "2f", 0, 0.5, 0], ["O", "2h", 0.5, 0.5, 0.2526]], "relaxed_in": "r²SCAN", "starting_structure": "a calculated one from the Alexandria database"}, "values": {"band_gap_eV": 0.0, "sizes_of_the_largest_moments_within_atomic_spheres_μB": {"Nb": 0.27}}, "ground_state": {"method": "r²SCAN", "program": "dft", "energy_above_hull_meV_per_atom": 42, "band_gap_eV": 0.0, "band_gap_with_spin_orbit_eV": 0.0, "magnetic_order": "antiferromagnetic"}, "run_times": {"this_property": ["HSE06 single point with band energies, 2 runs (20 atoms, 50 k-points, bands at 4 k-points, spin-polarised): 62 to 83 s each on 16 vCPUs (AMD EPYC).", "PBEsol+U single point, 4 runs (20 atoms, 16 k-points, spin-polarised): 10 to 16 s each on 4 vCPUs (AMD EPYC), summing to 57 s.", "PBEsol+U search for the lowest filling of the orbitals (20 atoms, 16 k-points, spin-polarised, light settings): 2.4 min on 4 vCPUs (AMD EPYC).", "PBEsol+U single point, 2 runs (20 atoms, 16 k-points, spin-polarised): 47 to 54 s each on 4 vCPUs (AMD EPYC).", "Together these used 59 vCPU-minutes."]}}